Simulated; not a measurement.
{"formula": "TlCuAmSe3", "space_group": "Cmcm", "property": "band gap", "method": {"name": "HSE06, without phonons or spin–orbit coupling", "program": "dft", "known_error": "In our tests HSE06 left no gap in two magnets that are measured to have one of about 1 eV or more."}, "notes": ["The calculation keeps the crystal's symmetry, so it could miss a gap that needs orbitals or charges to order, or atoms to pair.", "The remaining notes are on the crystal's structure and ground state.", "Nearly all the compounds of Am from which the hull is built are copies of like elements' compounds, so a missing competing phase is likelier than usual.", "A partly filled 5f shell has several states in r²SCAN, and a calculation can end in one that is up to 0.1 eV per atom above the lowest, with another gap and another ranking of the magnetic orders. In our tests against measurement, r²SCAN bound trivalent americium too weakly, by about 0.8 eV for each Am atom, and tetravalent by 0.4. So it can make americium divalent where it really isn't.", "The ground state's moments on americium are the spins alone, without the orbital moments that spin–orbit coupling brings. In trivalent americium, the usual kind, the orbital moment cancels the spin, so americium may really have no moment.", "r²SCAN puts the filled 5f levels of americium too high and the empty ones too low, which can close a gap.", "r²SCAN+rVV10 can give a metal moments that are too large, or that the real one lacks, and can choose the wrong order."], "caution": "The crystal's structure or ground state is in some doubt; see the notes after the results.", "structure": {"cell": {"a": 4.074, "b": 14.071, "c": 10.715}, "sites": [["Tl", "4c", 0, 0.2522, 0.25], ["Cu", "4c", 0, 0.5361, 0.25], ["Am", "4a", 0, 0, 0], ["Se", "4c", 0, 0.9344, 0.25], ["Se", "8f", 0, 0.3672, 0.5652]], "relaxed_in": "r²SCAN+rVV10", "starting_structure": "a guess, made by putting other elements into another crystal's structure, with its cell estimated from like compounds, by learned potentials and a fit to DFT's volumes"}, "values": {"band_gap_eV": 0.0}, "ground_state": {"method": "r²SCAN+rVV10", "program": "dft", "energy_above_hull_meV_per_atom": 23, "band_gap_eV": 0.0, "band_gap_with_spin_orbit_eV": 0.0, "magnetic_order": "antiferromagnetic", "kind_of_order_is_decided_in_this_method": false}, "notes_on_the_results": {"notes": ["The remaining notes are on the crystal's structure and ground state.", "The magnetic order is undecided, since the lowest states are too close to rank with confidence."]}, "run_times": {"this_property": ["HSE06 single point with band energies, 3 runs (24 atoms, 24 k-points, bands at 9 k-points, spin-polarised): 36 to 86 min each on 32 vCPUs (Intel Xeon), summing to 2.8 h.", "PBEsol+U single point, 3 runs (24 atoms, 6 k-points, spin-polarised): 39 s to 1.7 min each on 4 vCPUs (Intel Xeon), summing to 3.3 min.", "PBEsol+U search for the lowest filling of the orbitals (24 atoms, 6 k-points, spin-polarised, light settings): 6.1 min on 4 vCPUs (Intel Xeon).", "HSE06 single point with band energies, with its SCF unconverged, 2 runs (24 atoms, 24 k-points, bands at 9 k-points, spin-polarised): 17 min each on 32 vCPUs (Intel Xeon).", "Together these used 107 vCPU-hours."]}}